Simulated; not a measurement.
{"formula": "C10H22N4S2", "space_group": "P2_1/c", "property": "electric field gradients and quadrupole couplings", "method": {"name": "r²SCAN+rVV10", "program": "dft", "known_error": "In our tests on 74 crystals, 83 quadrupole couplings of various elements lay typically 10% from the measured ones, and within 25% four times in five, though small ones can be far off."}, "notes": ["The gradients are for atoms at rest. Vzz is the tensor's principal value of largest size. A coupling is the size of eQVzz/h, for the isotope's tabulated quadrupole moment Q (Stone, IAEA, INDC(NDS)-0833, 2021). A site's number counts its element's sites in the structure's order.", "Our tests had no ²H, and no ¹⁴N in a molecule. Where water or a CH₃, NH₃ or NH₄ group turns, a measured coupling is an average, and can be far smaller.", "The remaining notes are on the crystal's structure and ground state.", "In a crystal of molecules, the gap in r²SCAN+rVV10 was typically 35 to 45% narrower than by G₀W₀ in our tests."], "caution": "Some of these results are doubtful; see the notes after them.", "structure": {"cell": {"a": 8.553, "b": 7.137, "c": 11.957, "beta": 104.68}, "sites": [["C", "4e", 0.0242, 0.0786, 0.0443], ["C", "4e", 0.0608, 0.237, 0.4934], ["C", "4e", 0.2219, 0.0537, 0.3895], ["C", "4e", 0.279, 0.5897, 0.233], ["C", "4e", 0.3565, 0.2853, 0.532], ["H", "4e", 0.0413, 0.695, 0.0771], ["H", "4e", 0.0748, 0.609, 0.4157], ["H", "4e", 0.0842, 0.1291, 0.5601], ["H", "4e", 0.1081, 0.0209, 0.3274], ["H", "4e", 0.1257, 0.0337, 0.1149], ["H", "4e", 0.1903, 0.1623, 0.8768], ["H", "4e", 0.2509, 0.5527, 0.9573], ["H", "4e", 0.3193, 0.064, 0.3463], ["H", "4e", 0.3482, 0.0729, 0.0632], ["H", "4e", 0.3732, 0.1868, 0.6036], ["H", "4e", 0.4569, 0.2254, 0.9917], ["N", "4e", 0.198, 0.0213, 0.7655], ["N", "4e", 0.2053, 0.2378, 0.444], ["S", "4e", 0.3856, 0.7423, 0.1839]], "relaxed_in": "r²SCAN+rVV10", "starting_structure": "a measured one from the Crystallography Open Database"}, "values": {"sites": {"C1": {"Vzz_1e21_V_per_m2": 0.83, "asymmetry": 0.86}, "C2": {"Vzz_1e21_V_per_m2": 3.79, "asymmetry": 0.17}, "C3": {"Vzz_1e21_V_per_m2": 3.93, "asymmetry": 0.08}, "C4": {"Vzz_1e21_V_per_m2": -3.42, "asymmetry": 0.07}, "C5": {"Vzz_1e21_V_per_m2": 3.83, "asymmetry": 0.03}, "H1": {"Vzz_1e21_V_per_m2": 2.65, "asymmetry": 0.07, "isotope": "2H", "quadrupole_coupling_size_MHz": 0.183, "highest_NQR_line_MHz": 0.14}, "H2": {"Vzz_1e21_V_per_m2": 2.66, "asymmetry": 0.06, "isotope": "2H", "quadrupole_coupling_size_MHz": 0.184, "highest_NQR_line_MHz": 0.14}, "H3": {"Vzz_1e21_V_per_m2": 2.63, "asymmetry": 0.08, "isotope": "2H", "quadrupole_coupling_size_MHz": 0.182, "highest_NQR_line_MHz": 0.14}, "H4": {"Vzz_1e21_V_per_m2": 2.66, "asymmetry": 0.08, "isotope": "2H", "quadrupole_coupling_size_MHz": 0.184, "highest_NQR_line_MHz": 0.142}, "H5": {"Vzz_1e21_V_per_m2": 2.67, "asymmetry": 0.03, "isotope": "2H", "quadrupole_coupling_size_MHz": 0.184, "highest_NQR_line_MHz": 0.14}, "H6": {"Vzz_1e21_V_per_m2": 1.89, "asymmetry": 0.01, "isotope": "2H", "quadrupole_coupling_size_MHz": 0.131, "highest_NQR_line_MHz": 0.098}, "H7": {"Vzz_1e21_V_per_m2": 2.66, "asymmetry": 0.08, "isotope": "2H", "quadrupole_coupling_size_MHz": 0.184, "highest_NQR_line_MHz": 0.142}, "H8": {"Vzz_1e21_V_per_m2": 2.66, "asymmetry": 0.07, "isotope": "2H", "quadrupole_coupling_size_MHz": 0.184, "highest_NQR_line_MHz": 0.141}, "H9": {"Vzz_1e21_V_per_m2": 2.73, "asymmetry": 0.08, "isotope": "2H", "quadrupole_coupling_size_MHz": 0.189, "highest_NQR_line_MHz": 0.146}, "H10": {"Vzz_1e21_V_per_m2": 2.7, "asymmetry": 0.08, "isotope": "2H", "quadrupole_coupling_size_MHz": 0.187, "highest_NQR_line_MHz": 0.144}, "H11": {"Vzz_1e21_V_per_m2": 2.72, "asymmetry": 0.08, "isotope": "2H", "quadrupole_coupling_size_MHz": 0.188, "highest_NQR_line_MHz": 0.145}, "N1": {"Vzz_1e21_V_per_m2": -3.78, "asymmetry": 0.05, "Vzz_axis": "towards a neighbouring C", "isotope": "14N", "quadrupole_coupling_size_MHz": 1.87, "highest_NQR_line_MHz": 1.43}, "N2": {"Vzz_1e21_V_per_m2": -3.4, "asymmetry": 0.03, "Vzz_axis": "towards a neighbouring H", "isotope": "14N", "quadrupole_coupling_size_MHz": 1.68, "highest_NQR_line_MHz": 1.27}, "S": {"Vzz_1e21_V_per_m2": 21.0, "asymmetry": 0.03, "isotope": "33S", "quadrupole_coupling_size_MHz": 35.3, "highest_NQR_line_MHz": 17.6}}}, "ground_state": {"method": "r²SCAN+rVV10", "program": "dft", "energy_above_hull_meV_per_atom": 140, "magnetic_order": "none"}, "notes_on_the_results": {"notes": ["By Löwdin's projections, N1's p orbital along the axis of Vzz holds 1.43 electrons, and the two across it 1.25 each on average; N2's p orbital along the axis of Vzz holds 1.38 electrons, and the two across it 1.22 each on average. These counts move charge from anions to cations, so they compare only between sites with like neighbours, and to about 0.03 electron. In our tests an imbalance of under 0.2 electron followed the gradient poorly.", "Where the asymmetry is near 1, Vzz's sign and axis say little."]}, "run_times": {"this_property": ["r²SCAN+rVV10 single point with electric field gradients (76 atoms, 60 k-points): 17 s on 16 vCPUs (AMD EPYC).", "r²SCAN+rVV10 single point (76 atoms, 60 k-points): 29 s on 16 vCPUs (AMD EPYC).", "Together these used 12 vCPU-minutes."]}}